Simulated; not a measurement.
{"formula": "BaSm2PtO5", "space_group": "P4/mbm", "property": "effective masses", "method": {"name": "r²SCAN without spin–orbit coupling or phonons, as the bare bands' conductivity masses, averaged over each edge's carriers at 300 K", "program": "Our DFT code and BoltzTraP2 26.3.1", "known_error": "We have no test on the edges of a gap that may lie between d levels, whose masses depend strongly on the functional."}, "notes": ["A carrier's mass is the harmonic mean over directions.", "The distance to the next band is the least at one k-point, among the states within 0.1 eV of the edge.", "Spin–orbit coupling on its heavy atoms can change the masses markedly.", "Real 4f levels, which are left out, can lie within the gap, and then take the place of a band edge.", "The remaining notes are on the crystal's structure and ground state.", "Sm is calculated as trivalent, with its 4f electrons held in the core, so their moment and levels are left out. Its PAW file is pslibrary's, regenerated with an added f projector that was set by agreement with VASP.", "Sm's empty 4f level may really lie below the conduction band, and narrow the gap.", "The gap in r²SCAN is usually too narrow, unless a real 4f level lies inside it.", "With spin–orbit coupling a gap in r²SCAN is usually too narrow, so it needn't be nearer the real one than the gap without.", "The ground state's values with spin–orbit coupling are our DFT code's without it, plus the changes that VASP finds in r²SCAN, since our DFT code can't add it with our PAW files that hold 4f electrons in the core."], "caution": "The crystal's structure or ground state is in some doubt; see the notes after the results.", "values": {"electron_mass_mₑ": 0.85, "electron_masses_by_direction_mₑ": {"in the ab plane": 0.76, "along c": 1.1}, "electron_density_of_states_mass_mₑ": 1.4, "effective_density_of_conduction_states_at_300_K_per_cm3": 4e+19, "conduction_bottom_at": "M", "distance_to_the_next_conduction_band_eV": 0.0, "hole_mass_mₑ": 2.3, "hole_masses_by_direction_mₑ": {"in the ab plane": 5.0, "along c": 1.1}, "hole_density_of_states_mass_mₑ": 3.1, "effective_density_of_valence_states_at_300_K_per_cm3": 1.4e+20, "valence_top_at": "Z", "distance_to_the_next_valence_band_eV": 0.05}, "structure": {"cell": {"a": 6.683, "c": 5.915}, "sites": [["Ba", "2a", 0, 0, 0], ["Sm", "4h", 0.1734, 0.6734, 0.5], ["Pt", "2d", 0, 0.5, 0], ["O", "2b", 0, 0, 0.5], ["O", "8k", 0.3603, 0.8603, 0.256]], "relaxed_in": "r²SCAN", "starting_structure": "a measured one from the Crystallography Open Database"}, "ground_state": {"method": "r²SCAN", "program": "our DFT code", "energy_above_hull_meV_per_atom": 0, "magnetic_order_without_4f_moments": "none"}, "notes_on_the_results": {"notes": ["Two bands meet at the conduction bottom.", "The remaining notes are on the crystal's structure and ground state.", "The ground state's band edges weren't searched for again with spin–orbit coupling, so its gap with that may be too wide."]}, "run_times": {"this_property": ["Our DFT code, r²SCAN single point with band energies (18 atoms, 36 k-points, bands at 30 k-points): 16 s on 4 vCPUs (AMD EPYC).", "Our DFT code, r²SCAN single point with band energies, 5 runs (18 atoms, 36 k-points): from 10 s (bands at 59 k-points) to 20 s (bands at 320 k-points) on 16 vCPUs (AMD EPYC), summing to 87 s.", "BoltzTraP2, band interpolation and Boltzmann transport (18 atoms, 9 bands, 472 irreducible k-points): 11 s on 4 vCPUs (AMD EPYC).", "Together these used 25 vCPU-minutes."]}}